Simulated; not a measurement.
{"reaction": "Ti(NCO)4 → Ti(NCO)3 + NCO", "what": "Loss of NCO from tetrakis(isocyanato)titanium as a radical, in the gas", "ligands": {"NCO": "isocyanato"}, "about": "Each species is calculated as one uncharged molecule in vacuum, in its lowest form found, whatever its form in a real solid, liquid or vapour. Molecules are chosen to fill series, and some have never been made.", "series": ["Loss of NCO from M(NCO)4 as a radical, in the gas", "Loss of X from TiX4 as a radical, in the gas", "Loss of NCO from Ti(NCO)Z3 as a radical, in the gas"], "method": {"program": "The DFT code, in Gaussian basis sets, with all electrons and scalar relativity (X2C).", "structures": "Shapes, conformers and spins were searched with the learned potential OrbMol-v2. The lowest few of each spin were then relaxed in PBE0-D3(BJ), which also gave the harmonic vibrations. That used x2c-TZVPPall on C and H, and the energies' basis on other atoms.", "energies": "Single points on those structures, each with a search for lower electronic states, in x2c-TZVPPall (quadruple zeta from K on) with added diffuse functions, and with no counterpoise correction. Open shells are unrestricted, and so is a singlet where that lowers it. Each species has the spin that is lowest in ωB97M-V, which is the main method. ωB97M(2) is a double hybrid. Its second-order term can fail badly for a partly filled d shell, above all in the first row.", "CCSD(T)": "On restricted Hartree–Fock orbitals, in x2c-TZVPPall, plus MP2's change on going to x2c-QZVPPall with added diffuse functions. Hf to Hg instead have cc-pwCVTZ-PP and cc-pwCVQZ-PP, with core potentials. The valence is correlated, with any shells just under it, and the rest is frozen. It isn't extrapolated to a complete basis.", "thermal_terms": "An ideal gas at 1 bar, of rigid rotors with PBE0-D3(BJ)'s unscaled harmonic vibrations. The entropy of modes under about 100 cm⁻¹ is damped by Grimme's formula. Only one conformer counts, so entropies and free energies of floppy molecules are rough. All the methods share these terms, and the spin–orbit shift.", "charges_and_bond_orders": "Intrinsic charges and spin populations come from the DFT code's own form of intrinsic atomic orbitals, and bond orders are Wiberg–Mayer indices in similar orbitals.", "spin_orbit_coupling": "Only degenerate radicals' first-order lowering is counted, from their PBE0 orbitals, or for a free atom from the DFT code's built-in PBE atom."}, "check_against_measurements": "This reaction counts as unchecked, as the check had too few cases like it. On 30 measured transition metals' bond enthalpies (nearly all to F, Cl or methyl, and none of them to Zr or Hf), ωB97M-V is off by a mean of 18 kJ/mol (4.8%), and passes the marks that were set beforehand.", "check_of_the_search": "Of 139 random reactions that were searched again, with 2.5 times the effort and other random starts, 0 of 263 species and 2 of 32 saddles came out over 4 kJ/mol lower. The largest fall in a barrier was 41 kJ/mol (13%). The reaction enthalpies moved by a mean of 0.1 kJ/mol (0.04%). That leaves out 1 whose repeat hadn't ended.", "doubts": ["Some of these results are doubtful; see the notes after them."], "products_less_reactants": {"enthalpy_at_298_K_kJ_per_mol": {"ωB97M-V": 377.0, "PBE0-D3(BJ)": 397.9, "r²SCAN-D4": 420.9, "ωB97M(2)": 404.6, "CCSD(T)": 407.3}, "agreement": "The 5 values agree on its sign. They span 44 kJ/mol, or 12% of ωB97M-V's.", "its_parts_kJ_per_mol": {"ωB97M-V electronic energy": 386.4, "spin–orbit shift": -0.5, "PBE0-D3(BJ) zero-point energy": -10.4, "heating to 298 K": 1.6}, "PBE0-D3(BJ)_entropy_at_298_K_J_per_mol_K": 181, "ωB97M-V_Gibbs_energy_at_1_bar_kJ_per_mol": {"298 K": 323, "500 K": 284, "700 K": 246}, "D3(BJ)_dispersion's_part_of_PBE0's_value_kJ_per_mol": 9.7}, "the_broken_bond_in_PBE0-D3(BJ)": {"ligand": "NCO", "distances_Å": {"Ti–N": 1.866}, "bond_order": 0.9, "relaxed_force_constant_N_per_m": 346, "ligand's_intrinsic_charge_e": -0.37, "ligand's_Bader_charge_e": -0.58, "electronic_energy_to_part_the_unrelaxed_fragments_kJ_per_mol": 438, "their_relaxation_afterwards_kJ_per_mol": {"the rest": -29, "the ligand": -2}}, "ceilings_on_the_rate": {"method": "A rough ceiling, as no path was searched: the equilibrium constant, times the rate at which the two products would rejoin if every collision of hard spheres 5 Å across did so, and at most kT/h. A barrier to rejoining, a change of spin or the need to line up makes the real rate lower, perhaps by powers of ten. It's the forward rate alone, in the high-pressure limit, so a small molecule at a reactor's pressure can be far slower, and a surface far faster. The rates aren't checked against measurements, and an error of 10 kJ/mol changes one 8-fold at 300 °C. The methods share their entropies, whose error can be tenfold too, and isn't in the spread.", "200 °C": {"log10_of_the_rate_per_s": {"ωB97M-V": -22.2, "PBE0-D3(BJ)": -24.5, "r²SCAN-D4": -27.0, "ωB97M(2)": -25.2, "CCSD(T)": -25.5}, "spread_across_methods_in_powers_of_ten": 4.8, "in_ωB97M-V": {"set_by": "the products' parting", "ΔH_kJ_per_mol": 376, "log10_of_the_prefactor_of_exp(−ΔH/RT)_per_s": 19.3}}, "300 °C": {"log10_of_the_rate_per_s": {"ωB97M-V": -14.9, "PBE0-D3(BJ)": -16.8, "r²SCAN-D4": -18.9, "ωB97M(2)": -17.4, "CCSD(T)": -17.6}, "spread_across_methods_in_powers_of_ten": 4.0, "in_ωB97M-V": {"set_by": "the products' parting", "ΔH_kJ_per_mol": 375, "log10_of_the_prefactor_of_exp(−ΔH/RT)_per_s": 19.3}}, "400 °C": {"log10_of_the_rate_per_s": {"ωB97M-V": -9.8, "PBE0-D3(BJ)": -11.4, "r²SCAN-D4": -13.2, "ωB97M(2)": -11.9, "CCSD(T)": -12.1}, "spread_across_methods_in_powers_of_ten": 3.4, "in_ωB97M-V": {"set_by": "the products' parting", "ΔH_kJ_per_mol": 374, "log10_of_the_prefactor_of_exp(−ΔH/RT)_per_s": 19.3}}}, "species": [{"species": "Ti(NCO)4", "name": "tetrakis(isocyanato)titanium", "formula": "C4N4O4Ti", "spin": "singlet", "starts_relaxed": {"by the learned potential": 32, "by DFT, until clearly higher": 1}, "in_PBE0-D3(BJ)": {"bonds_to_the_centre": [{"ligand": "NCO", "count": 4, "distances_Å": {"Ti–N": 1.866}, "bond_order": 0.9, "relaxed_force_constant_N_per_m": 346, "ligand's_intrinsic_charge_e": -0.37}], "angles_degrees": {"N–Ti–N": [109, 110]}, "centre's_charge_e": {"intrinsic": 1.48, "Bader": 2.31}, "dipole_moment_D": 0.01, "highest_filled_level_eV": -9.04, "orbital_gap_eV": 5.5, "zero_point_energy_kJ_per_mol": 141.9, "entropy_at_298_K_J_per_mol_K": 494, "strongest_harmonic_infrared_bands_[cm⁻¹,km/mol]": [[198, 2], [538, 898], [644, 266], [1475, 751], [2323, 9900]], "atoms_Å": "Ti 0.000 0.000 0.000; O -4.092 -1.058 0.192; C -2.971 -0.762 0.140; N -1.808 -0.455 0.085; O 2.009 -1.608 3.359; C 1.460 -1.171 2.434; N 0.891 -0.718 1.474; O 1.663 -1.557 -3.566; C 1.210 -1.129 -2.587; N 0.740 -0.686 -1.570; O 0.429 4.209 0.051; C 0.306 3.055 0.033; N 0.177 1.858 0.013"}}, {"species": "Ti(NCO)3", "name": "tris(isocyanato)titanium", "formula": "C3N3O3Ti", "spin": "doublet", "⟨S²⟩_in_ωB97M-V": 0.752, "starts_relaxed": {"by the learned potential": 32, "by DFT, until clearly higher": 1}, "in_PBE0-D3(BJ)": {"bonds_to_the_centre": [{"ligand": "NCO", "count": 3, "distances_Å": {"Ti–N": 1.898}, "bond_order": 0.81, "relaxed_force_constant_N_per_m": 316, "ligand's_intrinsic_charge_e": -0.46}], "angles_degrees": {"N–Ti–N": [120]}, "centre's_charge_e": {"intrinsic": 1.37, "Bader": 1.95}, "centre's_intrinsic_spin_population": 1.07, "dipole_moment_D": 0.03, "highest_filled_level_eV": -7.33, "orbital_gap_eV": 4.33, "zero_point_energy_kJ_per_mol": 104.8, "entropy_at_298_K_J_per_mol_K": 443, "strongest_harmonic_infrared_bands_[cm⁻¹,km/mol]": [[148, 21], [523, 667], [653, 156], [1465, 486], [2321, 6767]], "atoms_Å": "Ti 0.000 0.000 0.000; O -2.152 3.472 1.224; C -1.568 2.523 0.893; N -0.963 1.540 0.549; O -1.013 -3.834 1.570; C -0.738 -2.789 1.143; N -0.453 -1.706 0.700; O 3.158 0.394 -2.838; C 2.298 0.285 -2.065; N 1.407 0.170 -1.263"}}, {"species": "NCO", "name": "the neutral radical of the isocyanato ligand", "formula": "CNO", "smiles": "[N]=C=O", "spin": "doublet", "⟨S²⟩_in_ωB97M-V": 0.764}], "notes_on_the_results": {"doubts": ["ωB97M-V's reaction energy is 30 kJ/mol below CCSD(T)'s 417 (both electronic), so the main value is unsure."]}, "run_times": ["search over shapes, conformers and spins, with the learned potential OrbMol-v2, 3 runs (3 to 13 atoms): 10 to 61 s each on 4 vCPUs (AMD EPYC).", "PBE0-D3(BJ) relaxations and vibrations, in the DFT code, 2 runs (10 to 13 atoms): 211 to 290 s each on 8 vCPUs (AMD EPYC).", "single points in four functionals, with PBE0's charges and bond orders, in the DFT code, 2 runs (10 to 13 atoms): 145 to 219 s each on 8 vCPUs (AMD EPYC).", "PBE0-D3(BJ) relaxations and vibrations, in the DFT code (3 atoms): 67 s on 4 vCPUs (Intel Xeon).", "single points in four functionals, with PBE0's charges and bond orders, in the DFT code (3 atoms): 20 s on 4 vCPUs (AMD EPYC).", "CCSD(T) in a triple-zeta basis, and MP2 in a quadruple-zeta one, in the DFT code (13 atoms): 1,429 s on 16 vCPUs (Intel Xeon).", "CCSD(T) in a triple-zeta basis, and MP2 in a quadruple-zeta one, in the DFT code, in which at least one calculation stopped for want of memory (10 atoms): 376 s on 16 vCPUs (Intel Xeon).", "CCSD(T) in a triple-zeta basis, and MP2 in a quadruple-zeta one, in the DFT code (10 atoms): 1,399 s on 32 vCPUs (Intel Xeon).", "CCSD(T) in a triple-zeta basis, and MP2 in a quadruple-zeta one, in the DFT code (3 atoms): 20 s on 4 vCPUs (AMD EPYC).", "PBE0-D3(BJ) single points of the two unrelaxed fragments, in the DFT code (10 atoms): 31 s on 4 vCPUs (AMD EPYC)."]}